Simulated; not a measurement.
{"formula": "SiC", "space_group": "F-43m", "property": "sound speeds, the Debye temperature, and rough estimates of the thermal conductivity", "method": {"name": "Christoffel's equation for sound, starting from the crystal as relaxed in rev-vdW-DF2", "program": "VASP 6.6.1", "run_in": "rev-vdW-DF2", "by_quantity": ["Debye temperature, longitudinal speed of sound, transverse speed of sound: rev-vdW-DF2, from the elastic constants"], "in_general": "The elastic constants, from strained cells in the ground state's own method, give the speeds and the Debye temperature. Cahill's model gives the conductivity of a glass, and Slack's formula a rough one for the crystal, with no scattering calculated and the anharmonicity guessed from Poisson's ratio. In our test on 51 measured crystals, with r²SCAN's elastic constants, Slack's was typically off by a factor of 2.6, either way. The ground state's own program gives the stresses. Our own scripts fit the elastic constants to them, and apply the published formulas."}, "values": {"longitudinal_sound_speed_of_a_polycrystal_in_km/s": 12.08, "shear_sound_speed_of_a_polycrystal_in_km/s": 7.68, "Debye_mean_of_the_sound_speeds_in_km/s": 8.37, "highest_sound_speed_in_any_direction_in_km/s": 13.0, "lowest_sound_speed_in_any_direction_in_km/s": 6.35, "acoustic_impedance_of_a_polycrystal_in_MRayl": 38.5, "Debye_temperature_from_the_elastic_constants_in_K": 1139, "least_lattice_thermal_conductivity_at_300_K_by_Cahill's_model_in_W/(m_K)": 1.71, "lattice_thermal_conductivity_at_300_K_by_Slack's_formula_in_W/(m_K)": 346.0}, "structure": {"cell": {"a": 4.373}, "sites": [["Si", "4a", 0, 0, 0], ["C", "4c", 0.25, 0.25, 0.25]], "relaxed_in": "rev-vdW-DF2", "starting_structure": "a measured one from the Crystallography Open Database"}, "notes_on_the_results": {"notes": ["Sound, from the elastic constants by VASP's rev-vdW-DF2: in a polycrystal 12.08 km/s lengthwise and 7.68 in shear, from a bulk modulus of 214 GPa, a shear modulus of 188 GPa and a density of 3.19 g/cm³. Its acoustic impedance is 38.5 MRayl.", "The three waves' speeds in km/s are 11.00, 8.73 and 8.73 along a. Over all directions they range from 6.35 to 13.00.", "Debye temperature: 1139 K, from a mean speed of 8.37 km/s, which is over the single crystal's directions and weights the slowest waves most.", "Cahill's model gives 1.71 W/(m K) at 300 K for the conductivity that its lattice would have as a glass, which is roughly the least that it could have.", "Slack's formula gives 350 W/(m K) at 300 K, for 2 atoms in the primitive cell and a Grüneisen parameter of 1.15, which is only guessed from Poisson's ratio, 0.16. No scattering of phonons was calculated."]}, "run_times": {"this_calculation": ["The learned potential PET-OMat, finite-difference Hessian to precondition DFT's relaxation, 2 runs (2 atoms): 7 s each on 4 vCPUs (AMD EPYC).", "VASP, rev-vdW-DF2 relaxation in a fixed cell for the elastic constants, 2 runs (2 atoms, 10×10×10 k-mesh, 2 steps): 19 to 26 s each on 16 vCPUs (AMD EPYC).", "Together these used 13 vCPU-minutes."]}}